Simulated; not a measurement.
{"formula": "Gd6H2C3O", "space_group": "C2/m", "property": "band gap", "method": {"name": "HSE06, without phonons or spin–orbit coupling", "program": "dft", "known_error": "In our tests HSE06 left no gap in two magnets that are measured to have one of about 1 eV or more."}, "notes": ["The calculation keeps the crystal's symmetry, so it could miss a gap that needs orbitals or charges to order, or atoms to pair.", "The remaining notes are on the crystal's structure and ground state.", "r²SCAN can choose the wrong magnetic order in a metal."], "structure": {"cell": {"a": 15.512, "b": 3.624, "c": 7.181, "beta": 102.21}, "sites": [["Gd", "4i", 0.1638, 0, 0.0959], ["Gd", "4i", 0.1665, 0, 0.5679], ["Gd", "4i", 0.4955, 0, 0.7511], ["H", "4i", 0.3366, 0, 0.1765], ["C", "2a", 0, 0, 0], ["C", "4i", 0.3341, 0, 0.6662], ["O", "2c", 0, 0, 0.5]], "relaxed_in": "r²SCAN", "starting_structure": "a guess, made by putting other elements into another crystal's structure, and relaxing or resizing it with learned potentials"}, "values": {"band_gap_eV": 0.0}, "ground_state": {"method": "r²SCAN", "program": "dft", "energy_above_hull_meV_per_atom": 9, "band_gap_eV": 0.0, "magnetic_order": "ferromagnetic"}, "notes_on_the_results": {"notes": ["It isn't counted as a half-metal in HSE06: the minority spin has a gap of 1.25 eV, but the Fermi level lies at or beyond its upper edge."]}, "run_times": {"this_property": ["HSE06 single point with band energies, 2 runs (12 atoms, 80 k-points, bands at 8 k-points, spin-polarised): 45 to 47 s each on 16 vCPUs (AMD EPYC).", "PBEsol+U single point, 2 runs (12 atoms, 15 k-points, spin-polarised): 3 to 4 s each on 4 vCPUs (AMD EPYC).", "PBEsol+U search for the lowest filling of the orbitals (12 atoms, 15 k-points, spin-polarised, light settings): 13 s on 4 vCPUs (AMD EPYC).", "Together these used 26 vCPU-minutes."]}}